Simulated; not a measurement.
{"fragment": "CH3CH2CH3", "formula": "C3H8", "face": "C49-TiSi₂(021)", "about": "Part of a network of reactions for the thermal atomic layer deposition of TiSi2 on itself. The slab was cut from the crystal at rev-vdW-DF2's lattice (a = 3.537, b = 13.585, c = 3.572 Å), and is 8.6 Å thick, with its lowest 56% of atoms held and Si outermost. In rev-vdW-DF2 it had the lowest surface energy, by only 0.1%, of 34 endings of 9 low-index faces that aren't polar, each in its smallest cell, at chemical potentials midway between those of the film's equilibria with its two neighbouring solids. In rev-vdW-DF2's tests of this slab with Cl, CO and an adatom, a finer k-mesh than the energies' moved an energy of adsorption by up to 0.010 eV (0.7%), a wider cell (where the site was the same) by 0.01 eV (0.8%), and more held layers by 0.04 eV (3.3%), where the percentages are of those energies' mean size. By rev-vdW-DF2's static energies this ending would take up more Si even at the film's Si-poor limit, so a lone fragment here binds to a face that would probably be partly covered. The solid TiSi2 of a cycle's reactions is the usual form, against which this one's static energy is -0.015 eV an atom in rev-vdW-DF2. The film is taken to be this form of the crystal, though it may grow in another, or be amorphous.", "method": "Plane-wave PAW DFT. rev-vdW-DF2 made the structures and vibrations, from starts that learned potentials proposed, and r²SCAN+rVV10, optB88-vdW and RPBE are single points on those structures. optB88-vdW is close kin to rev-vdW-DF2, so their agreement shows little, and RPBE has no dispersion, so it binds large fragments too weakly. A star marks what is adsorbed. Each fragment is alone in its cell on a clean face, where a film that grows is crowded and rough. Energies are electronic, with no zero-point energy unless they say so. The slab is Ti30Si60, with its lowest 50 atoms held, in a cell of 1.36 nm² by 27.5 Å, with a dipole correction. Its k-mesh is 2×2 shifted for structures and 3×3 for energies, which are extrapolated from a Gaussian smearing of 0.2 eV. Each energy had a search for lower electronic states. rev-vdW-DF2's also tested for a magnet, and the other methods have spin only where it found one. Free molecules and solids were relaxed in rev-vdW-DF2 too, in cells and meshes of their own, and each method has one cutoff for them and the slab. Atoms count as bonded within 1.22 times the sum of their covalent radii plus 0.1 Å, and hollows of different stacking aren't told apart. Wavenumbers are with the slab held still, so by the reduced mass the stretch of a bond to one of its atoms is too low, by up to about half where that atom is much the lighter.", "search": "The learned potential PET-MAD relaxed 112 starts, which were made by docking it at random sites. It then tried 64 changes to the lowest. Another learned potential relaxed 144 more starts. DFT relaxed 5 of the proposed structures.", "known_errors": ["Against 9 binding energies of H, O and small molecules on Ru, Rh and Ir, derived from measurements, the mean absolute error was 0.33 eV (29% of the mean size) in rev-vdW-DF2, 0.49 (43%) in r²SCAN+rVV10, 0.33 (29%) in optB88-vdW and 0.29 (25%) in RPBE. In rev-vdW-DF2, all of them were too strong. RPBE's error is mostly that of NH₃ and two alkanes, which it binds too weakly or not at all. In rev-vdW-DF2, 7 differences between them of over 0.2 eV (0.61 on average) were 25% off, and 100% had the right sign. So rev-vdW-DF2 missed our pass mark (0.2 eV and 25%, with differences under 50% off and 85% right in sign). Trends between faces are barely tested. No measured case had a halogen, a precursor or a large ligand, or was on Mo or a compound.", "A random 75 early fragments were searched again, about three times as hard and from another seed. In rev-vdW-DF2 that found a state over 0.1 eV lower (3% of a mean formation energy) in 6 of them, by at most 0.8 eV. The larger ones among them had had about 50 to 65 starts on PET-MAD, where later ones have 112."], "adsorption_energy_eV": {"reaction": "CH3CH2CH3(g) → CH3CH2CH3*", "rev-vdW-DF2": -0.28, "r²SCAN+rVV10": -0.28, "optB88-vdW": -0.35, "RPBE": 0.14, "range": "0.49 eV, 187% of their mean size (0.07 eV without RPBE)", "signs": "differ, but only by RPBE's"}, "formation_energy_eV": {"reaction": "3 CH4(g) → CH3CH2CH3* + 2 H2(g)", "rev-vdW-DF2": 1.05, "r²SCAN+rVV10": 1.23, "optB88-vdW": 0.98, "RPBE": 1.74, "range": "0.76 eV, 61% of their mean size (0.25 eV without RPBE)", "signs": "agree"}, "desorption": {"about": "Whole, by detailed balance with an ideal gas, assuming that every collision sticks with no barrier, on 15 sites a nm². It may react sooner. The adsorbate's atoms vibrate harmonically on a rigid slab, with imaginary modes and those under 50 cm⁻¹ raised to that, which understates the entropy of what is loosely bound.", "°C": [200, 300, 400], "rev-vdW-DF2_zero_point_change_on_adsorbing_eV": 0.01, "free_energy_of_adsorption_at_10_Pa_eV": {"rev-vdW-DF2": [0.78, 0.98, 1.19], "r²SCAN+rVV10": [0.78, 0.98, 1.19], "optB88-vdW": [0.7, 0.91, 1.11]}, "log10_rate_constant_per_s": {"rev-vdW-DF2": [12.4, 12.7, 12.9], "r²SCAN+rVV10": [12.4, 12.7, 12.9], "optB88-vdW": [11.6, 12.0, 12.3], "range": [0.8, 0.7, 0.6]}, "unbound_at_this_structure_or_too_weakly_bound_for_a_rate_in": ["RPBE"]}, "in_rev-vdW-DF2": {"bonded": "no bond to the slab", "bonds_to_the_slab_Å": "none, and the nearest contact is 3.23 Å", "own_bonds_Å": {"C1–C5": 1.53, "C5–C8": 1.53}, "bader_charge_e": -0.04, "bader_charges_e": {"C1": 0.02, "C5": 0.06, "C8": 0.02}, "work_function_eV": {"clean": 4.95, "with_it": 4.88}, "largest_move_of_a_slab_atom_Å": 0.01, "wavenumbers_cm-1": "27 36 38 54 70 86 225 273 362 723 859 880 901 1041 1140 1168 1268 1316 1350 1369 1427 1430 1440 1449 1455 2889 2921 2926 2938 2979 2987 2992 2999", "structure_Å": "C1 0.00 0.00 3.35; H2 0.02 0.38 4.38; H3 0.95 -0.52 3.16; H4 -0.04 0.87 2.68; C5 -1.20 -0.92 3.12; H6 -1.17 -1.31 2.09; H7 -1.12 -1.80 3.78; C8 -2.53 -0.21 3.36; H9 -2.65 0.65 2.68; H10 -2.61 0.16 4.39; H11 -3.39 -0.89 3.19"}, "run_times": ["a search for a fragment's poses with the learned potential PET-MAD (101 atoms): 729 s on 16 vCPUs (AMD EPYC).", "relaxations with a learned potential, and not DFT (101 atoms): 21 s on one shared H100.", "rev-vdW-DF2 relaxation of a slab, 6 runs (90 to 101 atoms): 52 to 493 s each on 16 vCPUs (AMD EPYC, Intel Xeon).", "rev-vdW-DF2 single point on a slab, with a search for lower electronic states, 3 runs (90 to 101 atoms): 22 to 896 s each on 16 vCPUs (AMD EPYC, Intel Xeon).", "r²SCAN+rVV10 single point on a slab, with a search for lower electronic states, 2 runs (90 to 101 atoms): 124 to 149 s each on 16 vCPUs (AMD EPYC).", "optB88-vdW single point on a slab, with a search for lower electronic states, 2 runs (90 to 101 atoms): 63 to 68 s each on 16 vCPUs (AMD EPYC, Intel Xeon).", "RPBE single point on a slab, with a search for lower electronic states, 2 runs (90 to 101 atoms): 38 to 90 s each on 16 vCPUs (AMD EPYC, Intel Xeon).", "rev-vdW-DF2 force constants of an adsorbate by finite differences in the DFT code, 2 runs (101 atoms): 515 to 736 s each on 16 vCPUs (AMD EPYC, Intel Xeon)."]}